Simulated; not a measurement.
{"film": "amorphous In–Ga–Zn oxide (In:Ga:Zn = 1:3:2)", "defect": "a proton", "series": "Protons in whole cells of amorphous In–Ga–Zn oxides, from film to film", "method": "Plane-wave PAW DFT in our DFT code, at the one k-point (¼, ¼, ¼) and at the film's own fixed lattice. r²SCAN found the structures, with the middle of a smooth cutoff at 330 eV in the searches and then at 540 eV. HSE06, DD-PBE0 and HISS are single points at those structures, at 510 eV. DD-PBE0 has 1/ε∞ = 0.294 of exact exchange, by the film's calculated ε∞, and HISS is a double range-separated hybrid. An even number of electrons was relaxed without spin, and then tested for a lower magnetic state in r²SCAN, but not in the hybrids. \"HSE06, relaxed\" has each structure converged again in HSE06. The search alone was at the k-point (½, ½, ½). A site is named by the metals about its O in the perfect film. The proton was relaxed from three starts on every O, and from more on the lower ones, with no anneal of the film. The hydride was relaxed in holes throughout the cell, and again about the lowest. A minimum or a hop wasn't kept if its atoms that move over 0.5 Å are 20 or more, and form a chain across the cell, and so join their own images. A glass can relax for good when it's disturbed. So at low or limiting minima the defect was undone and the film relaxed, and any gain of over 0.05 eV was added back there, and at each minimum that is nearer to that film than to the first. That test can miss a gain, so a low site may still owe some of its depth to one. It can also find a gain that a form hadn't taken, which puts that form too high. At −1, H was also searched throughout the cell as a hydroxyl beside two electrons that metals trap, mostly by drawing two metals together as the O between them made way. That search was at (¼, ¼, ¼), and passed over any form whose undoing left the glass itself lower. Each such form has its own correction for images. It had no hops, so how fast it arises is unknown. Hops between those minima were then tried in rounds, the likeliest to carry the flow first, by nudged elastic bands or from guessed saddles, and each saddle was converged and relaxed down both sides. It gets the lesser of their gains, and lies no lower than either. A converged elastic band also joins its own ends, at its top, and a low one that failed to was run longer, with twice the images. A band can step over a narrow saddle or a gain, or pass through a minimum or a hop that spans the cell, and so may join its ends too low. The search paired only minima whose O lie within 3.5 Å in the perfect film, and tried at most two hops between two O. But the film can shift two O together, so a last stage also allowed pairs whose O lie further apart, and any hop that was guessed to be low. It tried those that were likely to lower the way across, in up to six rounds. The long-range barrier is the top of the lowest way that was found from a site to its own periodic image, over the cell's lowest site, without the zero-point energy. The diffusivity D is that of one defect in equilibrium on the whole periodic network, as the mean of three axes. The search aims at the lowest way in any direction, so D is often that of one channel, which repeats from cell to cell. Rates are from harmonic transition-state theory with quantum modes and no thermal expansion, times Skodje and Truhlar's tunnelling factor for a parabolic barrier. A prefactor is one saddle's rate divided by exp(−barrier/kT), so it includes the zero-point energy, which the barrier leaves out. Every method's rate has r²SCAN's prefactor, in which any other mode within 15 cm⁻¹ of zero counts as 15. The modes are the whole cell's, at the search's settings. A site's share of the time includes its vibrations' free energy, and a rate from the lowest site counts only for that site's share. Only the sites and saddles that matter most were converged at 540 eV, and have their own hybrids and modes. The rest keep the search's energies, moved as those moved on average, though a hybrid can reorder them by a few tenths of an eV. A linear fit of ours, of the hybrids' energies to interatomic distances, then picked any further minima of charge +1 that a hybrid might put under the lowest, and up to three of those were converged too. One was passed over if it lay in another relaxed film, or if its own or a neighbour's undoing showed a gain in r²SCAN, or by that fit one of over half its depth in a hybrid. No value is the fit's. It also picked saddles to converge, where their assumed heights made a hybrid's way across seem too low or too high. A step's free energy is never taken as lower than that of either end. Where unconverged minima more than halved D in that way, the weightiest were converged too. A missed hop would make D too low, and a missed deeper site too high. A real film also has rarer and deeper sites than one cell, and other defects that trap, so fewer defects should move more slowly there. A formation energy has the Fermi level at the same method's conduction edge, with the atoms at rest, counts O from ½O₂ and H from ½H₂, and has Kumagai and Oba's correction for a charge's images, as the mean over the cell's converged structures at that charge. The level is the Fermi level at which the lowest forms that were found at the two charges tie, wherever they lie in the cell. It's counted from that edge, so one in the gap is negative. D at the edge is for the Fermi level at the conduction edge, if the proton freely becomes the cell's lowest hydride or, where that was searched, its lowest hydroxyl beside two trapped electrons, which are assumed not to move. It counts H's own three modes in each. A hydride can in fact hop, which may raise it by several decades where the (+1/−1) level is in the gap, while a lower form at −1 would lower it. In, Ga and Zn count as bonded to O within 2.65, 2.35 and 2.5 Å, and to H within 2.45, 2.2 and 2.25. A bond to O is broken or made if it passes that by 0.15 Å on both sides.", "film's_making": "The film is modelled by 8 cubic, periodic and stoichiometric cells of 168 atoms, with no surface and no hydrogen of their own. A learned potential cooled each from a melt, at 10 K/ps from 1,900 to 700 K, at no pressure. r²SCAN relaxed the cells to zero pressure, though a cube keeps a shear stress of about 1 GPa, and aged them: it put a vacancy (neutral, and +2) or a proton at each O, or a hydride beside each metal atom, relaxed, undid that and relaxed again, and kept any form that was over 0.04 eV lower with no O–O or metal–metal bond. A wider search can still find lower ones. A sputtered or ALD film isn't made so, and its structure may differ.", "known_errors": "In six cells of different compositions, r²SCAN's search went on with more starts at every O and about 70% more hops, but within its limits on which minima it pairs. That moved the barrier by at most 0.04 eV (3%), and D at 300 °C by at most 0.4 of a decade. An anneal by a learned potential, of 32 ps at up to 900 K, then led to a deeper site in two, by 0.12 and 0.18 eV (9 and 15% of the barrier, and about a decade in D), or in all six, by up to 0.5, if changes that span the cell count. In 14 cells the lowest site and the two weightiest saddles were converged again in a cell eight times as large, in r²SCAN at the lower cutoff and with no new search. The heights of 27 saddles moved by 0.12 eV (root mean square; 9% of the mean barrier), and by up to 0.3, while 1 didn't converge. None of those cells was of lowered density. Some of a site's depth in a hybrid may be a gain of the film's that r²SCAN lacks. The remaining tests were of single hops in such films. At the full cutoff and with opposite finite differences, 12 hops' r²SCAN prefactors moved by 0.08 of a decade (root mean square; 20%), but the harmonic approximation itself wasn't tested. At the same structures, 31 r²SCAN barriers differed in VASP by 0.05 eV (root mean square; 6%). Against the RPA at the same structures, 36 barriers of defects with H were on average 12% lower in r²SCAN, and 7 to 8% in HSE06 and DD-PBE0, while HISS's scattered by 12%. For 24 of bare vacancies, the root mean square difference was 5% in HSE06 and DD-PBE0, 10% in r²SCAN and 14% in HISS.", "lab_check": "For H⁺ in crystalline In₂O₃, HSE06's diffusivity at 450 °C was 6 times the measured one, within our bar of 30 times, but its activation energy was 44% (0.21 eV) too high, which misses our bar of 25%. In amorphous InGaZnO₄, HSE06's diffusivity (a geometric mean of eight cells) was off from four measured ones by a factor of 12 (from the logarithms' root mean square), within the bar of 30, being about 12 times too low at 100 °C and 19 times too high at 400. Its activation energy was 54% (0.44 eV) over the slope through those four, which misses the bar of 25%, and the other methods' were 46 to 68% over. The search was widened after the first comparison, in which HSE06 had a factor of 14 and 61%. The four are from one study, by way of a later paper's figure, of films rich in H whose ratio we took to be 1:1:1, and don't lie on one line: deuterium's slope up to 200 °C is 0.89 eV, and H's from 300 °C is 1.29. In crystalline ZnO, where we set no bar as measured slopes disagree, HSE06's diffusivity at 300 °C was about 85 times two measured ones, which traps may lower. Models of films' anneals and transistors' drift that were built on like calculations have missed their tests against measurements.", "cell": {"name": "cell 7", "atoms": "In12 Ga36 Zn24 O96", "side_Å": 12.93, "film's_density_g/cm³": 5.48, "defects_per_cm³": "5e+20"}, "search": "432 relaxations and 367 tried hops (7 of them in the last stage) gave 270 minima and 280 saddles that were kept. Of those, 8 sites and 10 tops were converged at 540 eV and kept, which in r²SCAN at 300 °C have 96% of the defect's time and 89% of the resistance. The main ones are given.", "lowest_sites": [{"site": "O 86 (InGaZn)", "hydrogen": [{"nearest_O_Å": 1.008, "next_O_Å": 1.64, "between_those_O_Å": 2.63, "nearest_O's_metals": "Ga at 1.88 Å (4 O), In at 2.14 Å (5 O)", "Bader_charge_e": 0.64}], "film's_change": {"furthest_move": "O by 0.48 Å", "bonds_broken": "1 Zn–O"}, "over_the_lowest_eV": {"r²SCAN": 0.0, "HSE06": 0.0, "DD-PBE0": 0.0, "HISS": 0.03, "HSE06, relaxed": 0.0}, "share_of_the_defect's_time_in_r²SCAN": {"100 °C": "86%", "400 °C": "51%"}}, {"site": "O 90 (InZn2)", "hydrogen": [{"nearest_O_Å": 0.972, "next_O_Å": 2.74, "between_those_O_Å": 3.66, "nearest_O's_metals": "Zn at 2.07 Å (4 O), Zn at 2.11 Å (4 O), In at 2.25 Å (6 O)", "Bader_charge_e": 0.59}], "film's_change": {"furthest_move": "In by 0.23 Å"}, "over_the_lowest_eV": {"r²SCAN": 0.06, "HSE06": 0.05, "DD-PBE0": 0.03, "HISS": 0.03, "HSE06, relaxed": 0.05}, "share_of_the_defect's_time_in_r²SCAN": {"100 °C": "5%", "400 °C": "10%"}}, {"site": "O 113 (InGaZn)", "hydrogen": [{"nearest_O_Å": 1.0, "next_O_Å": 1.76, "between_those_O_Å": 2.71, "nearest_O's_metals": "Ga at 1.90 Å (4 O), In at 2.27 Å (5 O), Zn at 2.27 Å (4 O)", "Bader_charge_e": 0.63}], "film's_change": {"furthest_move": "O by 0.26 Å"}, "over_the_lowest_eV": {"r²SCAN": 0.09, "HSE06": 0.05, "DD-PBE0": 0.02, "HISS": 0.0, "HSE06, relaxed": 0.05}, "share_of_the_defect's_time_in_r²SCAN": {"100 °C": "4%", "400 °C": "11%"}}], "lowest_way_across_in_r²SCAN": {"steps": 16, "sites": "O 97 (InGaZn), O 136 (In2Ga), O 122 (Ga3), O 109 (InGaZn), O 90 (InZn2), O 133 (Ga2Zn), O 80 (In2Ga), O 137 (In2Ga), O 113 (InGaZn), O 97 (InGaZn)"}, "limiting_steps": [{"step": "the proton turns on its O", "top": "a saddle", "sites": ["InGaZn"], "H_moves_Å": 2.44, "film's_change": {"furthest_move": "O by 0.52 Å", "move_over_0.5_Å": "1 O"}, "hydrogen": [{"nearest_O_Å": 0.977, "next_O_Å": 1.85, "between_those_O_Å": 2.78, "nearest_O's_metals": "Ga at 1.86 Å (4 O), Zn at 1.95 Å (4 O)", "Bader_charge_e": 0.61}], "atoms_within_3.5_Å_of_the_moving_H_xyz": "H 0.00 0.00 0.00; O -0.29 0.55 0.75; O 0.62 -0.39 -1.70; Ga -2.02 -0.07 1.03; In 2.34 -0.01 -0.63; O 0.84 -2.15 0.95; Zn -1.35 0.05 -2.22; Zn 0.02 2.48 0.82; O -2.57 -0.22 -0.74; O -2.07 -1.68 1.84", "imaginary_wavenumber_cm⁻¹": 91, "over_the_lowest_site_eV": {"r²SCAN": 1.1, "HSE06": 1.11, "DD-PBE0": 1.11, "HISS": 1.13, "HSE06, relaxed": 1.11}, "prefactor_from_r²SCAN's_lowest_site_THz": {"100 °C": 7.6, "200 °C": 9.2, "300 °C": 10.0, "400 °C": 11.0}, "share_of_the_network's_resistance_in_r²SCAN": {"100 °C": "88%", "400 °C": "43%"}}, {"step": "the proton turns on its O", "top": "a saddle", "sites": ["Ga3"], "H_moves_Å": 1.14, "film's_change": {"furthest_move": "O by 0.56 Å", "move_over_0.5_Å": "1 O"}, "hydrogen": [{"nearest_O_Å": 0.969, "next_O_Å": 1.84, "between_those_O_Å": 2.58, "nearest_O's_metals": "Ga at 1.87 Å (4 O), Ga at 1.90 Å (4 O)", "Bader_charge_e": 0.59}], "atoms_within_3.5_Å_of_the_moving_H_xyz": "H 0.00 0.00 0.00; O -0.71 0.65 0.11; O 0.12 -1.76 0.52; Ga 1.73 -0.90 0.93; Ga -2.08 -0.53 -0.46; Ga -0.21 2.25 -0.72; O 2.39 -0.12 -0.59; O 1.60 0.47 2.15; O -1.37 -1.53 -1.80; Zn 0.01 -2.74 -1.25; Ga -1.19 -2.26 1.71; Zn -0.17 0.44 3.12; O -2.70 -1.44 0.98; O 1.51 2.75 -0.81; O -0.91 1.98 -2.40", "imaginary_wavenumber_cm⁻¹": 144, "over_the_lowest_site_eV": {"r²SCAN": 0.92, "HSE06": 0.91, "DD-PBE0": 0.88, "HISS": 0.87, "HSE06, relaxed": 0.92}, "prefactor_from_r²SCAN's_lowest_site_THz": {"100 °C": 0.52, "200 °C": 0.66, "300 °C": 0.77, "400 °C": 0.86}, "share_of_the_network's_resistance_in_r²SCAN": {"100 °C": "4%", "400 °C": "13%"}}, {"step": "the proton moves to another O", "top": "a saddle", "sites": ["InGaZn", "InGaZn"], "H_moves_Å": 1.44, "film's_change": {"furthest_move": "Zn by 1.03 Å", "move_over_0.5_Å": "1 Zn", "bonds_broken": "1 Zn–O", "bonds_made": "1 Zn–O"}, "hydrogen": [{"nearest_O_Å": 1.201, "next_O_Å": 1.24, "between_those_O_Å": 2.38, "nearest_O's_metals": "Ga at 1.86 Å (4 O), In at 2.19 Å (5 O), Zn at 2.29 Å (4 O)", "Bader_charge_e": 0.61}], "atoms_within_3.5_Å_of_the_moving_H_xyz": "H 0.00 0.00 0.00; O 0.57 -0.46 -0.95; O -0.11 0.36 1.18; In 1.88 -0.65 0.81; Zn -1.58 -0.22 -1.68; Ga -1.79 -0.30 1.68; O -2.54 -0.46 -0.01; Zn 0.08 2.26 1.60; Ga 0.62 -1.83 -2.21; O -1.49 1.66 -2.06; O 0.94 -2.37 1.72; O -1.19 -1.81 -2.60; O -1.48 3.04 0.71", "imaginary_wavenumber_cm⁻¹": 890, "over_the_lowest_site_eV": {"r²SCAN": 1.11, "HSE06": 1.1, "DD-PBE0": 1.1, "HISS": 1.15, "HSE06, relaxed": 1.11}, "prefactor_from_r²SCAN's_lowest_site_THz": {"100 °C": 190.0, "200 °C": 91.0, "300 °C": 58.0, "400 °C": 44.0}, "share_of_the_network's_resistance_in_r²SCAN": {"100 °C": "5%", "400 °C": "13%"}, "sets_the_barrier_in": ["r²SCAN"]}, {"step": "the proton moves to another O", "top": "a saddle", "sites": ["InZn2", "Ga2Zn"], "H_moves_Å": 1.91, "film's_change": {"furthest_move": "Ga by 0.82 Å", "move_over_0.5_Å": "1 Ga", "bonds_broken": "1 Ga–O and 1 Zn–O", "bonds_made": "1 Ga–O and 1 Zn–O"}, "hydrogen": [{"nearest_O_Å": 1.252, "next_O_Å": 1.28, "between_those_O_Å": 2.46, "nearest_O's_metals": "Zn at 2.01 Å (4 O), Zn at 2.06 Å (4 O), In at 2.16 Å (5 O)", "Bader_charge_e": 0.6}], "atoms_within_3.5_Å_of_the_moving_H_xyz": "H 0.00 0.00 0.00; O 0.33 -0.49 -1.10; O -0.72 -0.01 1.07; Zn -1.11 -1.63 -0.16; Ga -0.03 -1.11 2.39; O -0.65 2.55 0.10; Zn 1.75 -1.91 -1.15; O -0.17 -2.61 1.25; In 0.10 0.39 -3.07; Ga -1.36 2.20 1.75; O 2.58 1.54 0.91; O -2.97 0.89 -1.06; Ga -1.93 2.36 -1.20; Zn 2.90 -0.28 1.62; O 2.82 -1.85 0.42; O 1.59 -0.52 3.01", "imaginary_wavenumber_cm⁻¹": 1340, "over_the_lowest_site_eV": {"r²SCAN": 1.09, "HSE06": 1.14, "DD-PBE0": 1.17, "HISS": 1.29, "HSE06, relaxed": 1.13}, "prefactor_from_r²SCAN's_lowest_site_THz": {"100 °C": 4700.0, "200 °C": 1200.0, "300 °C": 620.0, "400 °C": 410.0}, "share_of_the_network's_resistance_in_r²SCAN": {"100 °C": "0%", "400 °C": "1%"}, "sets_the_barrier_in": ["HSE06", "DD-PBE0", "HISS", "HSE06, relaxed"]}], "long-range_barrier_eV": {"r²SCAN": 1.11, "HSE06": 1.14, "DD-PBE0": 1.17, "HISS": 1.29, "HSE06, relaxed": 1.13}, "its_range_across_methods": {"eV": 0.18, "percent_of_their_mean": 16}, "that_barrier_plus_the_lowest_site's_formation_energy_eV": {"r²SCAN": 0.36, "HSE06": 0.65, "DD-PBE0": 1.17, "HISS": 1.17, "HSE06, relaxed": 0.67}, "level_(+1/−1)_between_the_lowest_forms,_with_H⁻_alone_at_−1,_from_the_conduction_edge_eV": {"r²SCAN": 0.64, "HSE06": 0.39, "DD-PBE0": -0.11, "HISS": -0.03, "HSE06, relaxed": 0.37}, "that_level_with_the_lower_of_H⁻_and_a_hydroxyl_beside_two_trapped_electrons_eV": {"r²SCAN": 0.41, "HSE06": 0.15, "DD-PBE0": -0.31, "HISS": -0.1, "HSE06, relaxed": 0.12}, "methods_agree_on_that_one's_sign": false, "diffusivity": {"100 °C": {"log10_of_D_in_cm²/s": {"r²SCAN": -16.0, "HSE06": -16.2, "DD-PBE0": -16.3, "HISS": -16.8, "HSE06, relaxed": -16.3}, "range_in_decades": 0.7, "log10_of_D_at_the_edge": {"r²SCAN": -16.0, "HSE06": -16.2, "DD-PBE0": -24.2, "HISS": -19.4, "HSE06, relaxed": -16.3}, "proton's_over_deuteron's_in_r²SCAN": 1.1}, "200 °C": {"log10_of_D_in_cm²/s": {"r²SCAN": -13.0, "HSE06": -13.1, "DD-PBE0": -13.2, "HISS": -13.7, "HSE06, relaxed": -13.2}, "range_in_decades": 0.7, "log10_of_D_at_the_edge": {"r²SCAN": -13.0, "HSE06": -13.1, "DD-PBE0": -19.3, "HISS": -15.7, "HSE06, relaxed": -13.2}, "proton's_over_deuteron's_in_r²SCAN": 1.3}, "300 °C": {"log10_of_D_in_cm²/s": {"r²SCAN": -11.0, "HSE06": -11.2, "DD-PBE0": -11.3, "HISS": -11.7, "HSE06, relaxed": -11.2}, "range_in_decades": 0.7, "log10_of_D_at_the_edge": {"r²SCAN": -11.0, "HSE06": -11.2, "HSE06, relaxed": -11.2}, "proton's_over_deuteron's_in_r²SCAN": 1.3}, "400 °C": {"log10_of_D_in_cm²/s": {"r²SCAN": -9.7, "HSE06": -9.8, "DD-PBE0": -9.9, "HISS": -10.3, "HSE06, relaxed": -9.8}, "range_in_decades": 0.6, "log10_of_D_at_the_edge": {"r²SCAN": -9.7, "HSE06": -9.8, "DD-PBE0": -13.9, "HISS": -11.6, "HSE06, relaxed": -9.8}, "proton's_over_deuteron's_in_r²SCAN": 1.4}}, "Arrhenius_fit_of_D": {"activation_energy_eV": {"r²SCAN": 1.06, "HSE06": 1.07, "DD-PBE0": 1.06, "HISS": 1.08, "HSE06, relaxed": 1.07}, "log10_of_D0_in_cm²/s": {"r²SCAN": -1.7, "HSE06": -1.8, "DD-PBE0": -1.9, "HISS": -2.1, "HSE06, relaxed": -1.8}}, "notes": ["The defect was undone at 29 minima of charge +1, and the film gained under 0.05 eV at each."], "run_times": ["rough r²SCAN relaxations of a search, in our DFT code (168 atoms): 37 s on 8 vCPUs (AMD EPYC).", "rough r²SCAN searches for saddles, from guesses or nudged elastic bands, with their descents, in our DFT code, 117 runs (169 atoms): 26 to 143 s each on one H200.", "rough r²SCAN searches for saddles, from guesses or nudged elastic bands, with their descents, in our DFT code, 3 runs (169 atoms): 55 to 86 s each on one H100.", "rough r²SCAN relaxations of a search, in our DFT code, 32 runs (168 atoms): 7 to 20 s each on one H200.", "rough r²SCAN relaxations of a search, in our DFT code (168 atoms): 11 s on one H100.", "rough r²SCAN searches for saddles, from guesses or nudged elastic bands, with their descents, in our DFT code, 7 runs (169 atoms): 189 to 376 s each on 8 vCPUs (AMD EPYC).", "r²SCAN relaxation and single point, in our DFT code, 7 runs (169 atoms): 12 to 18 s each on one H200.", "single points in HSE06, DD-PBE0, HISS, with the search for lower states, in our DFT code, 17 runs (169 atoms): 37 to 64 s each on one H200.", "HSE06 relaxation and single point, in our DFT code, 8 runs (169 atoms): 20 to 29 s each on one H200.", "the whole cell's rough r²SCAN force constants, by finite differences, in our DFT code, 16 runs (169 atoms): 118 to 167 s each on one H200.", "r²SCAN relaxation and single point, in our DFT code (169 atoms): 14 s on one H100.", "r²SCAN saddle search and single point, in our DFT code, 9 runs (169 atoms): 13 to 21 s each on one H200.", "HSE06 saddle search and single point, in our DFT code, 8 runs (169 atoms): 26 to 45 s each on one H200.", "HSE06 saddle search and single point, in our DFT code, 2 runs (169 atoms): 33 to 38 s each on one H100.", "the whole cell's rough r²SCAN force constants, by finite differences, in our DFT code, 2 runs (169 atoms): 127 to 164 s each on one H100.", "the molecule H₂ in each method, in our DFT code (2 atoms): 68 s on one H200.", "r²SCAN saddle search and single point, in our DFT code (169 atoms): 540 s on 8 vCPUs (Intel Xeon).", "single points in HSE06, DD-PBE0, HISS, with the search for lower states, in our DFT code (169 atoms): 43 s on one H100."]}